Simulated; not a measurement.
{"formula": "Th", "space_group": "Im-3m", "property": "orbital make-up of the electronic states", "method": {"name": "r²SCAN, with Löwdin's projections of the states", "program": "our DFT code", "known_error": "In our tests on 61 crystals, our DFT code and VASP agreed within 0.05 eV on a centre and 1 point on a share nine times in ten, but another choice of orbitals often changes a share by 10 to 60% of itself, and typically moves a centre by 0.1 eV, or by 0.3 for an early metal's d and 0.7 for a metal's p."}, "notes": ["Our DFT code projects the states on free atoms' orbitals, made orthogonal by Löwdin's method, and our own script averages over energy, so counts and shares are approximate.", "A shell's centre is the mean energy of the middle 80% of its filled states, over all its element's atoms, and its marks are the means around their 10% and 90% points. Its count includes its share of the bonds, so a formally empty shell has one too.", "Energies are from the Fermi level, and states are counted down to −12 eV, or −17 for Th 6d. A shell may have gaps between its marks, so its centre is a mean and needn't be a level. Weight in a distant band can pull a mark far out, and the centre too.", "Densities of states are of both spins, and are converged to about 5%, except beside narrow peaks and in dips. Those at the Fermi level are averaged over about 0.1 eV, so beside a steep edge they take in its tail.", "The rest of the states lies in shells that aren't named, such as most elements' outer s, or in no orbital, as between the atoms. Most metals' empty p shells aren't projected on, so their neighbours' counts and shares take in part of that weight.", "The d shell of Th is wide enough to take in part of the neighbours' states, so its weight in the filled states and at the Fermi level can be too high.", "The f shell of Th is empty in the free atom, so its count is mixed in from other states, and its weight in the filled states and at the Fermi level depends much on the projection.", "These states are calculated without spin–orbit coupling, which would split Th 5f and Th 6d.", "The remaining notes are on the crystal's structure and ground state.", "A real form can lie above another if it is made at high pressure or temperature. DFT can also misrank two forms, as r²SCAN puts rutile above anatase, and hcp Co above bcc."], "values": {"filled_shells": {"Th 6d": {"electrons_per_atom": 3.0, "centre_eV": -1.27, "lower_mark_eV": -2.5, "upper_mark_eV": -0.3}, "Th 5f": {"electrons_per_atom": 0.4, "centre_eV": -0.76, "lower_mark_eV": -2.0, "upper_mark_eV": -0.1}}, "states_at_the_fermi_level_per_eV_per_atom": 1.4, "mean_states_per_eV_per_atom_in_ranges_from_the_fermi_level": {"−1.5 to 0 eV": 1.39, "−0.3 to 0 eV": 1.21, "0 to 0.3 eV": 1.74, "0 to 1.5 eV": 1.96}, "shares_at_the_fermi_level_percent": {"Th 6d": 65, "Th 5f": 25, "the rest": 10}, "states_at_the_fermi_level_per_eV_per_atom_of_its_element": {"Th 6d": 0.92, "Th 5f": 0.35}}, "structure": {"cell": {"a": 4.019}, "sites": [["Th", "2a", 0, 0, 0]], "relaxed_in": "r²SCAN", "starting_structure": "a calculated one from the Materials Project"}, "ground_state": {"method": "r²SCAN", "program": "our DFT code", "energy_above_hull_meV_per_atom": 163, "magnetic_order": "none"}, "notes_on_the_results": {"notes": ["Within 1.5 eV of the Fermi level the density of states, per eV and atom and averaged over about 0.1 eV, is highest (3.12) at −0.55 eV. It stays above half of that from −0.78 to −0.28 eV. Within 1.5 eV of the Fermi level it is lowest (0.47) at −1.25 eV.", "The remaining notes are on the crystal's structure and ground state.", "The crystal lies 163 meV per atom above another structure of this formula, a measured one (COD 9008485) in space group Fm-3m."]}, "run_times": {"this_property": ["Our DFT code, r²SCAN single point with density of states (1 atom, 12×12×12 k-mesh, 23×23×23 k-mesh for the density of states): 6 s on 4 vCPUs (AMD EPYC)."]}}